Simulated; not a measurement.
{"material": "amorphous SiO₂/largely crystalline HfO₂ with an oxide layer of 75% Ca and 25% Ra", "family": "dipole layers between amorphous silica and largely crystalline hafnia", "design": {"dopant": "Ca", "codopant": "Ra", "share": 25}, "added_cations_1e14_per_cm2": {"Ca": 5.44, "Ra": 1.81}, "method": "Learned potentials made this structure. NEP89 quenched the two films, and PET-MAD relaxed them, and then, with every mass set to 25 u, melted the middle of the stack at 5000 K, held it at 3200 K for 4.5 ps, cooled it to 1400 K in 9 ps and then to 100 K, and relaxed it. r²SCAN at 500 eV (PAW, Γ point, dipole correction) then relaxed it for up to 12 steps, towards 0.12 eV/Å. Atoms tagged 0 stayed where the potentials put them, and those tagged 2 moved as one body. The undoped stacks' and crystalline oxides' values were calculated beforehand in the DFT code, with the same PAW files. A threshold shift is the vacuum step of a blank, which is the same stack with a layer of HfO₂, less this stack's.", "check_against_measurements": "This method missed its check: for six elements, differences between mean shifts were 0.32 V off, where 0.25 was allowed and predicting no change gives 0.44. That supports a large change's direction, and not its size. The other quantities are unchecked. No measured shift was compared for Ca. No measured shift was compared for Ra.", "limits": "There is no silicon channel, gate metal or fixed charge, and the layer was put at the interface by hand. The potentials have no explicit long-range electrostatics. PET-MAD's energies favour large dipoles more than r²SCAN's do, so it probably exaggerates differences between layers. The slab's free faces can set its gap. The melt's height is fixed by an assumed volume for each oxide, which the added thickness mostly repeats.", "note": "This is one small glass. Its step scatters from glass to glass by 0.6 to 1.2 V, depending on the layer, so only the mean of many is a prediction. A state's shares are as the DFT code divides it among the atoms, and another division would give other shares.", "zero_of_the_shifts": "The blank only adds HfO₂ to HfO₂, which should shift nothing, yet its vacuum step lies 0.26 ± 0.05 V from that of the stack with no layer, for an unknown cause. So the zero of these shifts is unsure by about that much, and those from the blank were mostly more negative than the measured ones.", "threshold_shift_of_all_cells_V": {"mean": -1.107, "standard_error": 0.083, "cells": 127, "mean_from_the_stack_with_no_layer": -0.846}, "r2SCAN": {"vacuum_step_hafnia_less_silica_eV": -0.892, "slab_gap_eV": 3.932, "highest_filled_state_shares": {"O": 0.94, "Si": 0.0, "Hf": 0.05, "Ra": 0.0, "Ca": 0.01}, "lowest_empty_state_shares": {"O": 0.56, "Si": 0.07, "Hf": 0.24, "Ra": 0.03, "Ca": 0.1}, "threshold_shift_V": -0.477, "largest_force_left_eV_per_angstrom": 0.076, "dopants": {"Ca": {"effective_coordination_number": 4.62, "oxygen_bond_angstrom": 2.3, "share_of_its_oxygens_on_Si": 0.53, "share_of_its_oxygens_on_Hf": 0.53}, "Ra": {"effective_coordination_number": 6.58, "oxygen_bond_angstrom": 2.799, "share_of_its_oxygens_on_Si": 0.36, "share_of_its_oxygens_on_Hf": 0.86}}, "Si_O_Si_bridges": 41, "oxygens_on_one_Si": 14, "O_O_bonds": 0}, "structure_from_the_learned_potentials": {"cell_angstrom": [10.5, 10.5, 29.0], "elements": "O O Si O O O O Si Si O O Si O O O Si O O Si Si Si O O Si O O O Si O O Si Si O O O O O Si Si O O O Si Si O O Si O O Si O O O O O O O O O Si O Si Si O O O O Si Si O O Si Hf O O O Hf Hf O O O Hf O Hf O Hf Hf O O Hf Hf O O O O Hf O O O O Hf Hf O Hf Hf O O O O O O O O O Hf Hf Hf Hf O O O O O Hf O O Hf O O O O Hf O O O Hf Hf O O O Hf O O O O Ra O Ca O Ra Ca O Ca O O Ca O O Ca Ca", "tags": "1000101110101100011011011111001100111011010100010001010111100101000010001122121211112122222221222112121221121122111212221221111111121222112212211111111111111111", "positions_angstrom": [[1.285, 3.84, 11.077], [0.514, 7.755, 8.116], [7.578, 5.099, 6.155], [5.448, 2.96, 7.509], [0.076, 1.625, 15.247], [6.96, 9.418, 5.938], [9.962, 8.678, 11.905], [6.184, 4.892, 13.544], [2.897, 0.375, 9.633], [1.35, 4.02, 5.57], [1.397, 7.676, 14.477], [0.034, 3.964, 6.555], [1.646, 1.236, 10.293], [5.703, 8.609, 11.65], [3.249, 5.728, 5.801], [6.077, 6.374, 8.408], [7.47, 6.648, 5.581], [9.888, 6.62, 9.937], [1.817, 2.36, 11.411], [3.808, 7.034, 6.565], [4.449, 3.776, 11.413], [5.833, 6.283, 12.731], [5.039, 7.69, 5.736], [10.353, 2.113, 13.716], [1.492, 6.242, 12.355], [7.511, 0.735, 10.738], [7.96, 7.25, 11.569], [6.69, 2.01, 18.84], [6.71, 7.757, 7.842], [0.316, 5.029, 7.746], [8.0, 0.144, 9.372], [4.322, 9.378, 12.115], [4.504, 6.445, 7.939], [2.979, 3.756, 7.642], [3.429, 2.505, 11.838], [3.67, 10.14, 10.846], [5.615, 3.715, 12.5], [4.164, 3.02, 8.466], [9.198, 7.974, 10.671], [10.33, 3.691, 13.673], [4.05, 3.232, 5.318], [1.88, 5.953, 9.656], [5.555, 2.891, 5.902], [2.486, 7.03, 13.491], [9.461, 0.794, 8.749], [3.743, 1.508, 8.874], [9.966, 0.881, 7.219], [8.488, 9.035, 9.64], [0.534, 10.145, 6.907], [2.902, 4.169, 6.05], [2.411, 9.718, 8.646], [6.045, 6.38, 10.032], [6.595, 4.036, 5.39], [5.321, 1.801, 19.669], [0.008, 2.388, 6.942], [1.349, 1.726, 12.86], [4.713, 0.034, 13.211], [3.566, 5.116, 11.528], [3.275, 8.272, 12.709], [0.559, 6.25, 8.757], [9.084, 4.483, 5.989], [6.352, 7.103, 11.451], [1.488, 8.949, 7.56], [4.72, 3.668, 9.841], [8.576, 0.774, 6.409], [6.12, 1.372, 5.727], [6.996, 5.216, 7.69], [7.029, 0.372, 6.663], [2.024, 5.322, 11.13], [2.605, 8.134, 6.674], [6.599, 0.377, 8.288], [6.583, 7.89, 6.217], [3.67, 4.879, 16.038], [8.018, 9.026, 20.03], [6.483, 5.49, 23.674], [1.564, 0.242, 21.868], [4.828, 4.091, 19.641], [2.675, 8.989, 22.15], [2.414, 0.094, 14.828], [9.34, 3.741, 21.67], [1.8, 5.37, 16.339], [3.521, 7.158, 19.177], [2.852, 8.986, 20.08], [9.029, 3.806, 19.386], [4.04, 1.992, 23.638], [1.688, 3.415, 19.18], [0.088, 0.239, 23.255], [4.094, 0.243, 21.674], [9.289, 1.992, 23.63], [2.678, 1.992, 22.159], [7.924, 5.49, 22.146], [9.287, 5.495, 23.626], [6.484, 8.985, 23.675], [2.799, 1.945, 20.041], [1.231, 1.99, 23.682], [5.339, 0.237, 23.259], [4.091, 3.739, 21.675], [0.031, 2.197, 19.672], [3.984, 3.978, 17.909], [6.81, 3.738, 21.867], [6.77, 7.593, 19.39], [5.338, 7.237, 23.253], [9.021, 3.48, 17.438], [5.338, 3.738, 23.26], [7.926, 1.989, 22.152], [5.416, 6.017, 19.531], [2.939, 5.254, 20.003], [1.561, 3.74, 21.869], [9.796, 6.067, 15.513], [7.082, 7.932, 17.452], [9.338, 7.239, 21.663], [6.811, 0.239, 21.865], [1.52, 2.71, 17.463], [3.428, 10.477, 17.66], [3.296, 1.478, 13.911], [0.086, 3.74, 23.258], [8.758, 9.052, 16.853], [2.674, 5.492, 22.152], [1.23, 5.493, 23.676], [9.342, 0.244, 21.668], [7.739, 4.821, 13.817], [4.089, 7.238, 21.668], [6.483, 1.986, 23.679], [3.975, 0.098, 19.493], [3.354, 3.023, 15.036], [0.214, 4.932, 19.393], [9.682, 0.314, 19.662], [7.999, 1.8, 19.893], [5.168, 8.766, 19.228], [8.223, 5.766, 19.911], [6.707, 1.265, 17.456], [0.086, 7.24, 23.25], [9.555, 7.276, 17.822], [1.557, 7.24, 21.858], [4.041, 8.988, 23.625], [7.924, 8.989, 22.144], [0.731, 7.062, 16.433], [9.273, 0.26, 17.71], [6.808, 7.239, 21.857], [1.232, 8.987, 23.675], [10.364, 7.14, 19.602], [9.29, 8.991, 23.62], [4.039, 5.493, 23.63], [0.143, 9.038, 16.159], [0.157, 9.137, 19.693], [7.466, 5.407, 16.595], [1.567, 7.158, 18.464], [0.374, 9.638, 13.896], [7.975, 9.766, 15.221], [4.833, 8.995, 16.04], [0.303, 3.829, 15.99], [5.502, 4.78, 15.01], [9.648, 5.774, 13.274], [9.288, 1.094, 13.147], [4.033, 6.772, 17.245], [8.343, 1.527, 16.022], [3.464, 6.108, 14.312], [6.763, 3.678, 18.852], [7.739, 10.189, 12.572], [1.388, 0.553, 16.832]]}, "structure_after_r2SCAN": {"cell_angstrom": [10.5, 10.5, 29.0], "elements": "O O Si O O O O Si Si O O Si O O O Si O O Si Si Si O O Si O O O Si O O Si Si O O O O O Si Si O O O Si Si O O Si O O Si O O O O O O O O O Si O Si Si O O O O Si Si O O Si Hf O O O Hf Hf O O O Hf O Hf O Hf Hf O O Hf Hf O O O O Hf O O O O Hf Hf O Hf Hf O O O O O O O O O Hf Hf Hf Hf O O O O O Hf O O Hf O O O O Hf O O O Hf Hf O O O Hf O O O O Ra O Ca O Ra Ca O Ca O O Ca O O Ca Ca", "tags": "1000101110101100011011011111001100111011010100010001010111100101000010001122121211112122222221222112121221121122111212221221111111121222112212211111111111111111", "positions_angstrom": [[1.32, 3.878, 10.932], [0.514, 7.755, 8.116], [7.578, 5.099, 6.155], [5.448, 2.96, 7.509], [-0.15, 1.727, 15.038], [6.96, 9.418, 5.938], [10.074, 8.598, 11.775], [6.161, 4.834, 13.51], [2.882, 0.385, 9.622], [1.35, 4.02, 5.57], [1.513, 7.793, 14.398], [0.034, 3.964, 6.555], [1.612, 1.244, 10.226], [5.726, 8.605, 11.6], [3.249, 5.728, 5.801], [6.077, 6.374, 8.408], [7.47, 6.648, 5.581], [9.852, 6.566, 9.887], [1.801, 2.396, 11.317], [3.808, 7.034, 6.565], [4.441, 3.786, 11.357], [5.886, 6.254, 12.701], [5.039, 7.69, 5.736], [10.273, 2.106, 13.473], [1.485, 6.264, 12.289], [7.465, 0.708, 10.714], [7.979, 7.263, 11.527], [6.526, 2.098, 18.637], [6.71, 7.757, 7.842], [0.316, 5.029, 7.746], [7.998, 0.136, 9.366], [4.35, 9.391, 12.067], [4.504, 6.445, 7.939], [2.979, 3.756, 7.642], [3.421, 2.512, 11.712], [3.677, 10.182, 10.83], [5.586, 3.681, 12.451], [4.164, 3.02, 8.466], [9.21, 7.965, 10.599], [10.232, 3.681, 13.327], [4.05, 3.232, 5.318], [1.909, 6.021, 9.616], [5.555, 2.891, 5.902], [2.506, 7.063, 13.39], [9.461, 0.794, 8.749], [3.743, 1.508, 8.874], [9.966, 0.881, 7.219], [8.492, 9.023, 9.579], [0.534, 10.145, 6.907], [2.902, 4.169, 6.05], [2.411, 9.718, 8.646], [6.057, 6.362, 10.023], [6.595, 4.036, 5.39], [5.176, 1.915, 19.498], [0.008, 2.388, 6.942], [1.363, 1.793, 12.768], [4.765, 0.022, 13.168], [3.582, 5.137, 11.473], [3.295, 8.267, 12.57], [0.559, 6.25, 8.757], [9.084, 4.483, 5.989], [6.37, 7.098, 11.432], [1.488, 8.949, 7.56], [4.757, 3.706, 9.795], [8.576, 0.774, 6.409], [6.12, 1.372, 5.727], [6.996, 5.216, 7.69], [7.029, 0.372, 6.663], [2.044, 5.355, 11.076], [2.605, 8.134, 6.674], [6.599, 0.377, 8.288], [6.583, 7.89, 6.217], [3.58, 4.978, 15.913], [7.842, 9.144, 19.797], [6.324, 5.605, 23.428], [1.405, 0.357, 21.622], [4.706, 4.198, 19.453], [2.516, 9.104, 21.904], [2.341, 0.172, 14.644], [9.182, 3.855, 21.423], [1.688, 5.435, 16.113], [3.373, 7.269, 18.958], [2.688, 9.109, 19.842], [8.936, 3.888, 19.138], [3.882, 2.107, 23.392], [1.617, 3.54, 18.858], [-0.07, 0.353, 23.009], [3.935, 0.357, 21.428], [9.13, 2.106, 23.383], [2.519, 2.106, 21.912], [7.766, 5.604, 21.9], [9.129, 5.609, 23.379], [6.325, 9.1, 23.428], [2.631, 2.037, 19.798], [1.073, 2.105, 23.436], [5.18, 0.351, 23.013], [3.932, 3.854, 21.428], [-0.096, 2.308, 19.413], [3.704, 4.006, 17.812], [6.651, 3.852, 21.621], [6.597, 7.734, 19.147], [5.179, 7.352, 23.006], [8.899, 3.553, 17.199], [5.18, 3.853, 23.014], [7.768, 2.104, 21.906], [5.297, 6.114, 19.32], [2.797, 5.404, 19.789], [1.402, 3.855, 21.622], [9.764, 6.161, 15.192], [6.959, 8.097, 17.236], [9.18, 7.353, 21.417], [6.652, 0.353, 21.618], [1.337, 2.812, 17.171], [3.218, 10.632, 17.456], [3.296, 1.532, 13.785], [-0.073, 3.854, 23.011], [8.627, 9.189, 16.6], [2.516, 5.606, 21.906], [1.072, 5.607, 23.43], [9.184, 0.358, 21.421], [7.711, 4.68, 13.762], [3.93, 7.352, 21.422], [6.325, 2.101, 23.432], [3.793, 0.232, 19.261], [3.304, 3.058, 14.894], [0.106, 5.026, 19.109], [9.568, 0.433, 19.428], [7.857, 1.9, 19.653], [4.989, 8.88, 18.955], [8.13, 5.882, 19.63], [6.514, 1.284, 17.286], [-0.073, 7.354, 23.003], [9.436, 7.388, 17.539], [1.399, 7.355, 21.611], [3.882, 9.102, 23.378], [7.766, 9.103, 21.898], [0.63, 7.156, 16.194], [9.153, 0.377, 17.472], [6.65, 7.354, 21.611], [1.074, 9.101, 23.428], [10.19, 7.221, 19.343], [9.131, 9.105, 23.374], [3.88, 5.607, 23.384], [-0.035, 9.127, 15.83], [-0.023, 9.223, 19.445], [7.434, 5.586, 16.432], [1.433, 7.266, 18.228], [0.434, 9.67, 13.62], [7.738, 9.938, 15.027], [4.794, 9.21, 15.952], [0.146, 3.939, 15.694], [5.452, 4.744, 14.953], [9.512, 5.747, 13.011], [9.406, 0.97, 12.804], [3.929, 6.791, 17.054], [8.165, 1.729, 15.893], [3.474, 6.095, 14.154], [6.595, 3.76, 18.586], [7.6, 10.246, 12.614], [1.212, 0.654, 16.581]]}, "run_times": ["melt and quench of 2 cells with the learned potential PET-MAD, 64 runs (160 atoms): 3,443 to 6,582 s each on 4 vCPUs (AMD EPYC, Intel Xeon).", "r²SCAN relaxation, 127 runs (160 atoms): 231 to 2,718 s each on 16 vCPUs (AMD EPYC, Intel Xeon).", "HSE06 single point, 4 runs (160 atoms): 812 to 946 s each on 16 vCPUs (Intel Xeon)."]}